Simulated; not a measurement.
{"formula": "AgCuS", "space_group": "Pnma", "property": "point defect", "of": {"defect": "Cl on S's site"}, "method": {"name": "HSE06 supercell at one k-point, with the atoms held where r²SCAN left them after a search in PBEsol, and corrected for its size", "program": "VASP 6.6.1, with our DFT code for the band gap and the permittivities, and pydefect 0.10.1 for the correction"}, "notes": ["Only the nearest neighbours are listed, so longer bonds may be left out.", "The remaining notes are on the crystal's structure and ground state.", "A measured crystal that otherwise matches it is reported with a distortion to a lower symmetry, which the calculated one lacks.", "r²SCAN puts Cu's and Ag's filled d levels too high, so such a compound's gap is typically 0.6 to 1.1 eV too narrow, and can close."], "structure": {"cell": {"a": 8.156, "b": 3.98, "c": 6.577}, "sites": [["Ag", "4c", 0.0127, 0.25, 0.1787], ["Cu", "4c", 0.24, 0.25, 0.8015], ["S", "4c", 0.2268, 0.25, 0.4519]], "relaxed_in": "r²SCAN", "starting_structure": "a measured one from the Crystallography Open Database"}, "values": {"host_band_gap_eV": 1.22, "stable_charges": [1, -1], "transition_levels": [{"charges": "+1/-1", "above_valence_band_eV": 0.84, "below_conduction_band_eV": 0.38}]}, "ground_state": {"method": "r²SCAN", "program": "our DFT code", "energy_above_hull_meV_per_atom": 17, "magnetic_order": "none"}, "notes_on_the_results": {"notes": ["Charges from +1 to −1 were calculated, in a supercell of 48 atoms whose images lie 10.3 Å apart. There, at one mean-value k-point, away from Γ, VASP relaxed 13 defect structures with PBEsol, and then, with r²SCAN, the best at each charge that the defect held. A relaxation stops, often at its first step in the second functional, once it is predicted to gain under 4 meV more in the first or 8 meV in the second, and that gain is counted. One that runs out of steps may have up to 50 meV left. The size correction (after Kumagai and Oba) uses a static permittivity of 12 to 22 by axis. Of two sites it is on the one that is lowest at a charge of +1, by 0.00 eV in PBEsol. Its other charges were started only there, and on another site its levels may differ.", "VASP then ran HSE06 on three of the defect's structures and on the perfect cell, with the atoms held. Those are the states that were stable in r²SCAN or might become so, and the hybrid hasn't tested any other charge. The valence-band top is the perfect cell's highest level, moved by r²SCAN's step from its k-point to the true top, and the gap of 1.2 eV is HSE06's by our DFT code.", "As the Fermi level rises through the gap, the defect's charge goes from +1 to −1. (+1/−1) lies 0.84 eV above the valence-band top and 0.38 eV below the conduction-band bottom. It takes more than one electron at once (negative U), and there the charge 0 lies 0.17 eV higher.", "Counting from the valence-band top, the study from r²SCAN's energies, in the same gap, has (+1/−1) at 0.87 eV.", "At a charge of +1, it has 3 Cu at 2.40 to 2.72 Å and 2 Ag at 2.63 to 2.66 Å, where S had 3 Cu at 2.24 to 2.30 Å and 2 Ag at 2.50 Å. At a charge of −1, it has 3 Cu at 2.43 to 2.68 Å and 1 Ag at 2.60 Å, where S had 3 Cu at 2.24 to 2.30 Å and 2 Ag at 2.50 Å (of which 1 Ag is now 3.52 Å away), and lies 1.1 Å off the site, and 3 Ag atoms have moved 0.6 to 0.8 Å off their sites.", "The remaining notes are on the crystal's structure and ground state.", "The crystal's relaxation began in space group Pmc2_1 with 12 atoms in the primitive cell, and ended within 0.03 Å of the higher symmetry of space group Pnma."], "on_the_method": {"known_error": "Twenty donors' levels were 0.13 eV from measured ones on average, but the eight deeper than 0.1 eV were 0.3 off and the worst 1.2."}}, "run_times": {"this_property": ["Our DFT code, r²SCAN single point, 2 runs (12 atoms): 11 s (54 k-points) and 27 s (200 k-points) on 4 vCPUs (AMD EPYC).", "Our DFT code, HSE06 single point with band energies (12 atoms, 72 k-points, bands at 2 k-points): 1.9 min on 16 vCPUs (AMD EPYC).", "Our DFT code, r²SCAN single point with band energies (12 atoms, 108 k-points, bands at 4 k-points): 17 s on 4 vCPUs (AMD EPYC).", "Our DFT code, r²SCAN DFPT Γ-point phonons, permittivity and Born charges with their ground state (12 atoms, 200 k-points, further k-points of its own for the field's response): 2.9 min on 16 vCPUs (AMD EPYC).", "pydefect, finite-size charge corrections, 14 runs: 2 to 3 s each on 4 vCPUs, summing to 30 s.", "Its runs, timed or not, include those on the perfect crystal, and the semilocal search for the defect's structures."]}}